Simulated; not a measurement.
{"formula": "Cr3CoRh4", "space_group": "I4/mmm", "property": "Bader charges", "method": {"name": "r²SCAN, with Bader's analysis of the density", "program": "our DFT code", "known_error": "In our tests on over 100 crystals, our DFT code's and VASP's mean charges of an element differed by 0.01 e in the median, and by about 0.3 e at most, in perchlorates, where our DFT code's match a calculation with all the electrons."}, "notes": ["Sites are numbered by element in the order of the structure's list, and are given only where an element's atoms differ by 0.05 e or more.", "A Bader charge is not an oxidation state: in a salt it's usually smaller, and in an alloy it also counts how the atoms share the space.", "Our own script averages the atoms' charges, and gives any maximum of the density on a bond between two like atoms of a non-metal or metalloid to those atoms.", "Electrons between the atoms, as in an electride, count as an atom's unless the density has a maximum there.", "The remaining notes are on the crystal's structure and ground state.", "r²SCAN puts the magnetic metals Cr, Fe and Co too low in energy beside many of their compounds, so one that has been made can seem unstable, most of all where that element is among its competing phases.", "r²SCAN can give a metal moments that are too large, or that the real one lacks, and can choose the wrong order.", "r²SCAN's large moments on Cr made several metals' volumes over 5% too large in our tests."], "values": {"mean_charges_e": {"Cr": 0.85, "Co": 0.23, "Rh": -0.7}, "charges_of_unlike_sites_e": {"Cr1": 0.93, "Cr2": 0.81}, "mean_basin_volumes_Å3": {"Cr": 10.2, "Co": 10.9, "Rh": 16.2}}, "structure": {"cell": {"a": 3.817, "c": 14.565}, "sites": [["Cr", "2a", 0, 0, 0], ["Cr", "4e", 0, 0, 0.2506], ["Co", "2b", 0, 0, 0.5], ["Rh", "8g", 0, 0.5, 0.1217]], "relaxed_in": "r²SCAN", "starting_structure": "a calculated one from the Alexandria database"}, "ground_state": {"method": "r²SCAN", "program": "our DFT code", "energy_above_hull_meV_per_atom": 24, "magnetic_order": "antiferromagnetic"}, "run_times": {"this_property": ["Our DFT code, r²SCAN single point with Bader charges (16 atoms, 400 k-points, spin-polarised): 78 s on 16 vCPUs (AMD EPYC)."]}}